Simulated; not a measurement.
{"formula": "Mg6CrS8", "space_group": "Fm-3m", "property": "relaxed structure and formation energy", "method": {"name": "r²SCAN", "program": "dft", "known_error": "On magnetic metals in our tests, it missed measured formation enthalpies by 0.08 eV per atom and volumes by 2% on average. Its competing phases and elements may have used any of our builds. Put on one zero, their energies agreed within 0.13 meV per atom in nine of ten, but about one magnetic run in fifty ended in another state."}, "notes": ["A learned potential took the relaxation's first steps, and DFT finished it. No distortion of lower symmetry was looked for, except any that an order of spins or orbitals brings, so the crystal may be unstable against one.", "The hull is built from a list of measured and predicted phases of these elements, in the same method. Most of those were relaxed by a learned potential and then loosely by DFT, which in a few left the potential's cell as it was.", "In our tests the cohesive energies of 22 transition metals missed by 0.4 eV per atom on average, and a compound carries its elements' errors in proportion.", "The states at the Fermi level are averaged over about 0.1 eV.", "A label such as S1 counts that element's sites, in the structure's order.", "The formation energy is relative to hcp Mg, antiferromagnetic bcc Cr and orthorhombic S₈.", "Our list of phases has no other structure of this formula, so none was compared.", "Without a U, r²SCAN can turn an insulating sulfide or selenide with moments into a metal, as r²SCAN did GaV₄S₈ in our tests, though most such metals had no gap in HSE06 either.", "r²SCAN can give a metal moments that are too large, or that the real one lacks, and can choose the wrong order."], "caution": "Some of these results are doubtful; see the notes after them.", "values": {"formation_energy_eV_per_atom": -1.45, "energy_above_hull_meV_per_atom": 71, "cohesive_energy_eV_per_atom": 3.94, "band_gap_eV": 0.0, "states_at_fermi_level_per_eV_per_atom": 0.68, "unenhanced_sommerfeld_coefficient_mJ_per_K2_per_mol_of_atoms": 1.61, "density_g_per_cm3": 2.75, "volume_Å3_per_atom": 18.29, "magnetic_order": "ferromagnetic", "kind_of_order_is_decided_in_this_method": false, "net_moment_μB_per_formula_unit": 2.34, "dimensions_of_bonding": 3, "is_polar": false, "nearest_neighbours_Å": {"Cr–S": 2.43, "Mg–S": 2.58}, "neighbours": {"Mg": "6 S at 2.58 Å [MgS₆ octahedron, angles 84 to 96°]", "Cr": "6 S at 2.43 Å [CrS₆ octahedron]", "S1": "6 Mg at 2.58 Å", "S2": "1 Cr at 2.43 Å and 4 Mg at 2.58 Å"}, "shortest_distances_of_other_pairs_Å": {"Mg–Mg": 3.65, "Mg–Cr": 3.65}, "lowest_mixture_of_other_formulas": [{"formula": "MgS", "space_group": "Fm-3m", "share_of_atoms": 0.733, "formation_energy_eV_per_atom": -1.677, "structure_is_from": "the Materials Project"}, {"formula": "MgCr2S4", "space_group": "Fd-3m", "share_of_atoms": 0.233, "formation_energy_eV_per_atom": -1.248, "structure_is_from": "the Materials Project"}, {"formula": "S", "share_of_atoms": 0.033}], "energy_above_that_mixture_meV_per_atom": 71}, "structure": {"cell": {"a": 10.315}, "sites": [["Mg", "24d", 0, 0.25, 0.25], ["Cr", "4a", 0, 0, 0], ["S", "8c", 0.25, 0.25, 0.25], ["S", "24e", 0.2359, 0, 0]], "relaxed_in": "r²SCAN", "before_relaxation": {"source": "a calculated one from the Alexandria database", "space_group": "Fm-3m", "cell": {"a": 10.362}, "sites": [["Mg", "24d", 0, 0.25, 0.25], ["Cr", "4a", 0, 0, 0], ["S", "8c", 0.25, 0.25, 0.25], ["S", "24e", 0.2335, 0, 0]]}}, "notes_on_the_results": {"notes": ["Through its 6 S, Mg shares edges with 8 Mg and 2 Cr, and corners with 6 Mg (Mg–S–Mg 174 to 180°). Through its 6 S, Cr shares edges with 12 Mg.", "The magnetic order is undecided, since the lowest states are too close to rank with confidence.", "Its Fermi level lies about 0.2 eV below a gap of about 2.1 eV, with 1 hole between them for every 15 atoms."]}, "run_times": {"relaxation_and_ground_state": ["The learned potential PET-OMat, first guess at the structure, which DFT may not use (15 atoms): 11 s on 4 vCPUs (AMD EPYC).", "r²SCAN single point, 8 runs (15 atoms): from 9 s (6×6×6 k-mesh, light settings) to 16 s (6×6×6 k-mesh, spin-polarised, light settings) on 4 vCPUs (AMD EPYC), summing to 96 s.", "r²SCAN single point, 5 runs (spin-polarised): from 9 s (15 atoms, 7×7×7 k-mesh) to 26 s (30 atoms, 256 k-points) on 16 vCPUs (AMD EPYC), summing to 66 s.", "r²SCAN relaxation (15 atoms, 5×5×5 k-mesh, spin-polarised, 5 steps): 8 s on 16 vCPUs (AMD EPYC).", "r²SCAN single point with band energies, 3 runs (15 atoms, 8×8×8 k-mesh, spin-polarised): from 9 s (bands at 11 k-points) to 14 s (bands at 47 k-points) on 16 vCPUs (AMD EPYC), summing to 34 s.", "Together these used 36 vCPU-minutes."]}}